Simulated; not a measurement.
{"formula": "CsPbCl3", "space_group": "Pnma", "property": "surface energy and band edges", "of": {"face": "(0 1 0)", "termination": "half a plane of CsCl, with Cl at 2.42 Å beneath it as cut"}, "method": {"name": "r²SCAN+rVV10 on a slab", "program": "dft"}, "notes": ["The cut leaves half of one plane on each side, and a face that ends in a whole plane can have very different values.", "The cut breaks 13.0 Cs–Cl (3.48 to 3.79 Å) and 3.2 Pb–Cl (2.85 Å) bonds per nm², for the two new faces together.", "The slab is bare and stoichiometric. A learned potential (PET-OMat) chose its cut and starting positions, from which r²SCAN+rVV10 relaxed it.", "The values leave out spin–orbit coupling.", "The remaining notes are on the crystal's structure and ground state.", "Without spin–orbit coupling, the gap in r²SCAN+rVV10 of a halide of Tl or Pb is typically about 10% too narrow.", "With spin–orbit coupling a gap in r²SCAN+rVV10 is usually too narrow, so it needn't be nearer the real one than the gap without."], "caution": "Some of these results are doubtful; see the notes after them.", "structure": {"cell": {"a": 8.013, "b": 11.23, "c": 7.682}, "sites": [["Cs", "4c", 0.0592, 0.25, 0.4824], ["Pb", "4a", 0, 0, 0], ["Cl", "4c", 0.4925, 0.25, 0.5655], ["Cl", "8d", 0.2011, 0.5343, 0.6971]], "relaxed_in": "r²SCAN+rVV10", "starting_structure": "a calculated one from the Open Quantum Materials Database", "slab": {"atoms": 20, "thickness_A": 11.2, "surface_cell": {"a": 7.68, "b": 8.01, "gamma": 90.0}}}, "values": {"surface_energy_J_per_m2": null, "ionisation_energy_eV": null, "electron_affinity_eV": null}, "ground_state": {"method": "r²SCAN+rVV10", "program": "dft", "energy_above_hull_meV_per_atom": 10, "magnetic_order": "none"}, "notes_on_the_results": {"notes": ["More than 3.5 Å below the face, neighbouring atoms move 0.6 Å against each other as the slab relaxes, so it may no longer be a piece of this crystal. So its figures are unreliable, and none is given as a value."], "on_the_method": {"known_error": "None applies, since it gives no value."}}, "run_times": {"this_property": ["The learned potential PET-OMat, first guess at the structure, which DFT may not use (20 atoms): 12 s on 4 vCPUs (AMD EPYC).", "The learned potential PET-OMat, screening and relaxations of candidate slabs, 3 runs (at most 128 atoms): from 51 s (1 face) to 7.3 min (12 faces) on 16 vCPUs (AMD EPYC), summing to 9.9 min.", "r²SCAN+rVV10 relaxation in a fixed cell, 5 runs (cell with vacuum): from 35 s (20 atoms, 6 k-points, 5 steps) to 78 s (40 atoms, 6 k-points, 8 steps) on 16 vCPUs (Intel Xeon), summing to 4.4 min.", "r²SCAN+rVV10 single point, 5 runs (cell with vacuum): from 10 s (20 atoms, 9 k-points) to 40 s (40 atoms, 9 k-points) on 16 vCPUs (Intel Xeon), summing to 2.1 min.", "r²SCAN+rVV10 single point, 5 runs (20 atoms): from 18 s (18 k-points) to 49 s (9 k-points, cell with vacuum) on 4 vCPUs (Intel Xeon), summing to 2.7 min.", "r²SCAN+rVV10 single point with band energies (40 atoms, 9 k-points, bands at 16 k-points, cell with vacuum): 25 s on 16 vCPUs (AMD EPYC).", "r²SCAN+rVV10 single point with band energies (20 atoms, 18 k-points, bands at 1 k-point): 30 s on 4 vCPUs (Intel Xeon).", "HSE06 single point with band energies (20 atoms, 18 k-points, bands at 1 k-point): 41 s on 32 vCPUs (Intel Xeon).", "HSE06 single point (20 atoms, 4 k-points, cell with vacuum): 45 s on 16 vCPUs (Intel Xeon).", "Together these used 5.3 vCPU-hours.", "These runs were for 4 cuts of its faces together."]}}